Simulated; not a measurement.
{"series": "Responses to fields and strains: Fluorite oxides with 3 Ni on cation sites and 3 anion vacancies, in a cell of 32 formula units, stress-free", "what_changes": "the host", "about": "These values are gathered from the members' own records, and the series may have further members that aren't given here. A pair of members is compared in the methods that have both. The methods disagree on it if two put it in opposite orders, each by more than any stated margin, and it's otherwise too close to tell if one is within that margin. Signs are counted likewise. A percentage is null where the mean size is within the margin. Agreement between methods doesn't show that they're right.", "quantities": [{"quantity": "the polar phase's mean static permittivity", "methods_and_checks": ["DFT, for one domain at 0 K, from structures that the learned potential PET-MAD proposed. Each functional has its own relaxations. Against measurements, the static permittivity of stress-free cells in r²SCAN+rVV10 had errors of −31 to +145% (8 values) in HfO2 and its alloys and −11 to +27% (6 values) in ZrO2 and its alloys."], "members": [{"member": "Hf0.5Zr0.5O2", "note": "Its own record lists a doubt. In PBEsol the polar phase's gap is under 0.6 eV, where a functional's error in the gap can weigh heavily on the responses.", "r²SCAN+rVV10": 22.9, "r²SCAN": 23.4, "PBEsol": 23.9, "HSE06": 22.9}, {"member": "HfO2", "note": "Its own record lists a doubt. In PBEsol the polar phase's gap is under 0.6 eV, where a functional's error in the gap can weigh heavily on the responses.", "r²SCAN+rVV10": 20.5, "r²SCAN": 21.0, "PBEsol": 21.8, "HSE06": 20.7}, {"member": "ZrO2", "r²SCAN+rVV10": 29.9, "r²SCAN": 29.3, "PBEsol": 30.5, "HSE06": 27.2}], "agreement": {"margin": 0.3, "all methods": {"on_each_member's_sign": {"agree": 3, "disagree": 0}, "on_each_pair's_order": {"agree": 3, "disagree": 0}}, "r²SCAN against r²SCAN+rVV10": {"on_each_member's_sign": {"agree": 3, "disagree": 0}, "on_each_pair's_order": {"agree": 3, "disagree": 0}, "mean_difference": 0.133, "mean_absolute_difference_as_percent_of_the_mean_size": 2.2, "mean_absolute_difference_in_changes_between_members_as_percent_of_their_mean_size": 11.7}, "PBEsol against r²SCAN+rVV10": {"on_each_member's_sign": {"agree": 3, "disagree": 0}, "on_each_pair's_order": {"agree": 3, "disagree": 0}, "mean_difference": 0.967, "mean_absolute_difference_as_percent_of_the_mean_size": 4.0, "mean_absolute_difference_in_changes_between_members_as_percent_of_their_mean_size": 7.4}, "HSE06 against r²SCAN+rVV10": {"on_each_member's_sign": {"agree": 3, "disagree": 0}, "on_each_pair's_order": {"agree": 3, "disagree": 0}, "mean_difference": -0.833, "mean_absolute_difference_as_percent_of_the_mean_size": 4.0, "mean_absolute_difference_in_changes_between_members_as_percent_of_their_mean_size": 30.9}}}, {"quantity": "the polar phase's e33, in C/m²", "methods_and_checks": ["DFT, for one domain at 0 K, from structures that the learned potential PET-MAD proposed. Each functional has its own relaxations. Signs are for an axis along the polarisation, as counted from the fluorite structure. This quantity wasn't checked against measurements in HfO2 or ZrO2."], "members": [{"member": "Hf0.5Zr0.5O2", "note": "Its own record lists a doubt. In PBEsol the polar phase's gap is under 0.6 eV, where a functional's error in the gap can weigh heavily on the responses.", "r²SCAN": -0.83, "PBEsol": -0.87, "HSE06": -0.66}, {"member": "HfO2", "note": "Its own record lists a doubt. In PBEsol the polar phase's gap is under 0.6 eV, where a functional's error in the gap can weigh heavily on the responses.", "r²SCAN": -0.85, "PBEsol": -0.87, "HSE06": -0.73}, {"member": "ZrO2", "PBEsol": -0.54}]}, {"quantity": "the polar phase's d33 with its plane clamped, in pm/V", "methods_and_checks": ["DFT, for one domain at 0 K, from structures that the learned potential PET-MAD proposed. Each functional has its own relaxations. Signs are for an axis along the polarisation, as counted from the fluorite structure. This quantity wasn't checked against measurements in HfO2 or ZrO2."], "members": [{"member": "Hf0.5Zr0.5O2", "note": "Its own record lists a doubt. In PBEsol the polar phase's gap is under 0.6 eV, where a functional's error in the gap can weigh heavily on the responses.", "r²SCAN": -2.32, "PBEsol": -2.61, "HSE06": -1.81}, {"member": "HfO2", "note": "Its own record lists a doubt. In PBEsol the polar phase's gap is under 0.6 eV, where a functional's error in the gap can weigh heavily on the responses.", "r²SCAN": -2.29, "PBEsol": -2.53, "HSE06": -1.96}, {"member": "ZrO2", "r²SCAN": -1.71, "PBEsol": -0.99}]}, {"quantity": "the tetragonal phase's mean static permittivity", "methods_and_checks": ["DFT, for one domain at 0 K, from structures that the learned potential PET-MAD proposed. Each functional has its own relaxations. Against measurements, the static permittivity of stress-free cells in r²SCAN+rVV10 had errors of −31 to +145% (8 values) in HfO2 and its alloys and −11 to +27% (6 values) in ZrO2 and its alloys."], "members": [{"member": "Hf0.5Zr0.5O2", "note": "In every method the tetragonal cell has distorted with the cell's own period, and only 44 to 61% of the Hf and Zr that could have eight bonds keep them. That can halve its permittivity. The tetragonal phase's atoms moved further after its cell was relaxed, which leaves a stress of 0.5 GPa in r²SCAN.", "r²SCAN+rVV10": 31.0, "r²SCAN": 27.1, "LDA": 29.4, "HSE06": 26.0}, {"member": "HfO2", "note": "In every method the tetragonal cell has distorted with the cell's own period, and only 22% of the Hf and Zr that could have eight bonds keep them. That can halve its permittivity.", "r²SCAN+rVV10": 21.8, "r²SCAN": 22.4, "HSE06": 21.5}, {"member": "ZrO2", "note": "In r²SCAN and HSE06 the tetragonal cell has distorted with the cell's own period, and only 66 to 72% of the Hf and Zr that could have eight bonds keep them. That can halve its permittivity. The other methods are in a less distorted form. In LDA the tetragonal phase's gap is under 0.6 eV, where a functional's error in the gap can weigh heavily on the responses.", "r²SCAN+rVV10": 33.4, "r²SCAN": 35.9, "PBEsol": 36.3, "LDA": 32.0, "HSE06": 35.0}], "agreement": {"margin": 0.3, "all methods": {"on_each_member's_sign": {"agree": 3, "disagree": 0}, "on_each_pair's_order": {"agree": 3, "disagree": 0}}, "r²SCAN against r²SCAN+rVV10": {"on_each_member's_sign": {"agree": 3, "disagree": 0}, "on_each_pair's_order": {"agree": 3, "disagree": 0}, "mean_difference": -0.267, "mean_absolute_difference_as_percent_of_the_mean_size": 8.1, "mean_absolute_difference_in_changes_between_members_as_percent_of_their_mean_size": 55.2}, "HSE06 against r²SCAN+rVV10": {"on_each_member's_sign": {"agree": 3, "disagree": 0}, "on_each_pair's_order": {"agree": 3, "disagree": 0}, "mean_difference": -1.23, "mean_absolute_difference_as_percent_of_the_mean_size": 8.0, "mean_absolute_difference_in_changes_between_members_as_percent_of_their_mean_size": 56.9}, "LDA against r²SCAN+rVV10": {"on_each_member's_sign": {"agree": 2, "disagree": 0}, "on_each_pair's_order": {"agree": 1, "disagree": 0}, "mean_difference": -1.5, "mean_absolute_difference_as_percent_of_the_mean_size": 4.7, "mean_absolute_difference_in_changes_between_members_as_percent_of_their_mean_size": 8.3}}}, {"quantity": "the monoclinic phase's mean static permittivity", "methods_and_checks": ["DFT, for one domain at 0 K, from structures that the learned potential PET-MAD proposed. Each functional has its own relaxations. Against measurements, the static permittivity of stress-free cells in r²SCAN+rVV10 had errors of −31 to +145% (8 values) in HfO2 and its alloys and −11 to +27% (6 values) in ZrO2 and its alloys."], "members": [{"member": "Hf0.5Zr0.5O2", "note": "Its own record lists a doubt. In PBEsol the monoclinic phase's gap is under 0.6 eV, where a functional's error in the gap can weigh heavily on the responses.", "r²SCAN+rVV10": 17.6, "r²SCAN": 18.0, "PBEsol": 18.8, "HSE06": 17.5}, {"member": "HfO2", "note": "Its own record lists a doubt. In PBEsol the monoclinic phase's gap is under 0.6 eV, where a functional's error in the gap can weigh heavily on the responses. In the monoclinic phase the DFT code warned of lower_energy_magnetic_state.", "r²SCAN+rVV10": 16.4, "r²SCAN": 16.8, "PBEsol": 17.5, "HSE06": 16.2}, {"member": "ZrO2", "note": "Its own record lists a doubt. In PBEsol the monoclinic phase's gap is under 0.6 eV, where a functional's error in the gap can weigh heavily on the responses.", "r²SCAN+rVV10": 18.5, "r²SCAN": 18.9, "PBEsol": 19.6, "HSE06": 18.3}], "agreement": {"margin": 0.2, "all methods": {"on_each_member's_sign": {"agree": 3, "disagree": 0}, "on_each_pair's_order": {"agree": 3, "disagree": 0}}, "r²SCAN against r²SCAN+rVV10": {"on_each_member's_sign": {"agree": 3, "disagree": 0}, "on_each_pair's_order": {"agree": 3, "disagree": 0}, "mean_difference": 0.4, "mean_absolute_difference_as_percent_of_the_mean_size": 2.3, "mean_absolute_difference_in_changes_between_members_as_percent_of_their_mean_size": 0.0}, "PBEsol against r²SCAN+rVV10": {"on_each_member's_sign": {"agree": 3, "disagree": 0}, "on_each_pair's_order": {"agree": 3, "disagree": 0}, "mean_difference": 1.13, "mean_absolute_difference_as_percent_of_the_mean_size": 6.5, "mean_absolute_difference_in_changes_between_members_as_percent_of_their_mean_size": 4.8}, "HSE06 against r²SCAN+rVV10": {"on_each_member's_sign": {"agree": 3, "disagree": 0}, "on_each_pair's_order": {"agree": 3, "disagree": 0}, "mean_difference": -0.167, "mean_absolute_difference_as_percent_of_the_mean_size": 1.0, "mean_absolute_difference_in_changes_between_members_as_percent_of_their_mean_size": 4.8}}}]}